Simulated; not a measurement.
{"formula": "CaScPdPt", "space_group": "F-43m", "property": "plasma frequency and Fermi velocity", "method": {"name": "r²SCAN", "program": "The DFT code and BoltzTraP2 26.3.1", "known_error": "In our tests on 28 metals, its plasma frequencies missed the measured ones by 13% in the median and were mostly too high, most of all in the magnets Fe and FeSn, at 1.7 and 2.6 times the measured."}, "notes": ["BoltzTraP2 interpolated the bands from 104 irreducible k-points. The sums over the Fermi surface are at 300 K, without spin–orbit coupling. The plasma frequency is Drude's, unscreened. All electrons are taken to have one mean free path λ, which isn't calculated. Correlations that make electrons heavier are left out."], "structure": {"cell": {"a": 6.733}, "sites": [["Ca", "4a", 0, 0, 0], ["Sc", "4b", 0.5, 0.5, 0.5], ["Pd", "4c", 0.25, 0.25, 0.25], ["Pt", "4d", 0.75, 0.75, 0.75]], "relaxed_in": "r²SCAN", "starting_structure": "a calculated one from the Alexandria database"}, "values": {"plasma_frequency_eV": 5.91, "rms_fermi_velocity_1e5_m_per_s": 7.07, "resistivity_times_mean_free_path_1e-16_ohm_m2": 10.3}, "ground_state": {"method": "r²SCAN", "program": "dft", "energy_above_hull_meV_per_atom": 77, "magnetic_order": "none"}, "notes_on_the_results": {"notes": ["On their own k-mesh, these sums have 0.51 states per eV and atom at the Fermi level."]}, "run_times": {"this_property": ["r²SCAN single point with band energies, 3 runs (4 atoms, 8×8×8 k-mesh): from 16 s (bands at 45 k-points) to 21 s (bands at 320 k-points) on 4 vCPUs (Intel Xeon), summing to 58 s.", "BoltzTraP2, band interpolation and Boltzmann transport, 2 runs (4 atoms, 3 bands): 7 s (104 irreducible k-points) and 8 s (45 irreducible k-points) on 4 vCPUs (AMD EPYC).", "Together these used 4.9 vCPU-minutes."]}}